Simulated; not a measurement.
{"title": "Diffusion of Cu through RhSi, by Si vacancies", "series": ["Cu in silicides, on a non-metal's site", "Guests in RhSi, on the Si site"], "method": "Plane-wave PAW DFT in our DFT code, in a neutral periodic cell of the ideal crystal, of fixed size, at 0 K, with no zero-point energy or spin–orbit coupling. The learned potential PET-OMat-S 1.0 proposed starting structures, and gives none of the values. r²SCAN relaxed them with quicker settings: a 2×2×2 k-mesh, a smearing of 0.2 eV, coarser grids, larger cores for a host's late metals, and plane waves that fade out around 390 eV. r²SCAN's energies are single points at those structures, on a 6×6×5 mesh (interpolated from a coarser one) with that cutoff at 450 eV and a search for lower electronic and magnetic states, and are extrapolated from a smearing of 0.1 eV to none. PBEsol, RPBE and optB86b-vdW gave single points on the coarse mesh, with spin only where r²SCAN has moments and with those structures stretched to each one's own lattice, and take r²SCAN's correction for the mesh.", "search": "The potential found 30 forms and tried 87 paths between them. r²SCAN then made 19 relaxations, screened the saddles that could matter by single points, and made 8 climbing-image elastic bands, from bent starts. No saddle's vibrations were calculated. The search allows one vacancy, within 4.9 Å of the guest, and at most one host atom on a wrong site, so it leaves out clusters of vacancies. This is diffusion through the perfect lattice, while in a real film grain boundaries are often much faster.", "definitions": "The migration barrier is the highest saddle of the lowest path found on which the guest can travel without end, over the defect's lowest form. The pair has to travel as a whole, so the vacancy must also get round the guest, or leave it and come back. A binding energy is positive where the two attract. The activation energies are the highest saddle over the lone guest on its site, with and without the cost of making the vacancy, and hold at low temperature while few guests are paired. But where a vacancy costs less than the binding energy, most guests on these sites are paired in equilibrium, so the one with equilibrium vacancies counts from the pair, and equals the migration barrier. Clusters aren't allowed for. A guest that prefers another sort of site has to pay that difference too. A removed host atom goes to a reservoir at either of two limits. Each is where the host meets that pure element (face-centred cubic Rh; diamond-cubic Si) or, if that comes first, where the other element's vacancies cost nothing. Each method has its own limits, which are named as in r²SCAN. These are outer bounds, which ignore antisites, the host's other compounds and any that the guest would form. A relaxation volume is by how much the defect would swell the crystal at a fixed shape (which the bulk modulus also assumes), and directions are on the conventional cell's three axes.", "known_errors": "Against measurements, the main method's activation energies with equilibrium vacancies, taken at a pure element's chemical potential or midway between the two and not at these records' narrower limits, were 51% off on average (2.25 eV, and at worst 101% too high, for Mo in MoSi₂) for 10 cases in TiC, ZrC, NbC, NiAl, MoSi₂, TiSi₂, CoSi₂ and TiN, and 9 were too high. That misses our mark for the values. The other functionals erred alike. The cell's size and the search's limits explain a part. The rest, which wasn't tested, is probably that real samples are off stoichiometry, and diffuse by clusters of defects or along boundaries. So diffusion in a real film may be many decades faster. The barrier wasn't checked apart from the other terms. In tests, a final mesh 1.6 times as dense moved 9 barriers by 0.01 eV on average (0.4% of their size, and 0.03 eV at most), and 21 vacancies' formation energies by 0.03 eV on average (1.4% of their size, and 0.13 eV at most). Cells of twice the size moved 14 barriers by 0.09 eV on average (3.0% of their size, and 0.39 eV at most), and 12 vacancies' formation energies by 0.07 eV on average (2.3% of their size, and 0.29 eV at most). VASP in our DFT code's place moved 7 barriers by 0.01 eV on average (0.3% of their size, and 0.02 eV at most), and 4 vacancies' formation energies by 0.01 eV on average (0.3% of their size, and 0.02 eV at most). The search can miss a lower path or form. Of 53 routes that a test searched again, twice as hard and with other potentials, 4 ended with a saddle or a resting form over 0.1 eV lower, and 2 with one that much higher, by up to 23% of the barrier. Binding energies are less sure in proportion. The denser mesh moved 7 of them by 0.03 eV on average (9% of their size, and 0.06 eV at most), and the larger cells moved 10 by 0.04 eV (10%, and 0.14 eV at most).", "host": {"name": "RhSi", "structure": "MnP type", "space_group": "Pnma (62)", "r²SCAN lattice constants, Å": [5.545, 3.092, 6.376], "r²SCAN bulk modulus, GPa": 218, "supercell": "96 sites, at least 11.26 Å from their images", "formation energy, eV per atom": {"r²SCAN": -0.85, "PBEsol": -0.88, "RPBE": -0.79, "optB86b-vdW": -0.78}, "r²SCAN mean Bader charges, e": {"Rh": -0.81, "Si": 0.81}, "r²SCAN chemical potentials, in eV from the pure elements'": {"Rh-rich": {"Rh": 0.0, "Si": -1.69}, "Si-rich": {"Rh": -1.69, "Si": 0.0}}}, "values": {"migration barrier, eV": {"r²SCAN": 0.53, "PBEsol": 0.49, "RPBE": 0.51, "optB86b-vdW": 0.5}, "vacancy's formation energy, eV": {"against pure Si": {"r²SCAN": 3.07, "PBEsol": 3.29, "RPBE": 2.79, "optB86b-vdW": 3.06}, "Rh-rich": {"r²SCAN": 1.38, "PBEsol": 1.52, "RPBE": 1.21, "optB86b-vdW": 1.49}, "Si-rich": {"r²SCAN": 3.07, "PBEsol": 3.29, "RPBE": 2.79, "optB86b-vdW": 3.06}}, "activation energy with equilibrium vacancies, eV": {"Rh-rich": {"r²SCAN": 1.7, "PBEsol": 1.91, "RPBE": 1.53, "optB86b-vdW": 1.83}, "Si-rich": {"r²SCAN": 3.4, "PBEsol": 3.68, "RPBE": 3.11, "optB86b-vdW": 3.4}}, "binding energy of the lowest pair, eV": {"r²SCAN": 0.2, "PBEsol": 0.1, "RPBE": 0.19, "optB86b-vdW": 0.15}, "activation energy at a fixed concentration of vacancies, eV": {"r²SCAN": 0.33, "PBEsol": 0.39, "RPBE": 0.32, "optB86b-vdW": 0.35}, "r²SCAN binding energy of a pair 4.83 Å apart, partly with the quicker settings, eV": 0.01, "the path's highest hop that moves the guest": {"in which": "the guest moves 2.33 Å", "its top over the lowest pair, eV": {"r²SCAN": 0.36, "PBEsol": 0.39, "RPBE": 0.3, "optB86b-vdW": 0.37}}, "directions": "That barrier is for travel along [0 1 0] or any equivalent. A vacancy that goes further than 4.9 Å from the guest wasn't tried, and might open more directions at that barrier.", "migration barrier in all three dimensions (an upper bound), eV": {"r²SCAN": 1.69, "PBEsol": 1.76, "RPBE": 1.58, "optB86b-vdW": 1.63}, "agreement": "r²SCAN, PBEsol, RPBE and optB86b-vdW put the migration barrier from 0.49 to 0.53 eV, a spread of 8% of r²SCAN's value."}, "rates": {"about": "Each is log₁₀ of a rate in s⁻¹, as ν exp(−E/kT) with that functional's energy. ν is 6.5 THz, the frequency in a sine-shaped well of the limiting hop's r²SCAN height, length and mass. That leaves out the entropy and the number of equivalent hops, which can add two or more decades, and an error of 0.1 eV is 0.75 decades at 400 °C.", "one pair's passages over the highest saddle": {"100 °C": {"r²SCAN": 5.7, "PBEsol": 6.3, "RPBE": 6.0, "optB86b-vdW": 6.1}, "400 °C": {"r²SCAN": 8.9, "PBEsol": 9.2, "RPBE": 9.0, "optB86b-vdW": 9.1}, "800 °C": {"r²SCAN": 10.3, "PBEsol": 10.5, "RPBE": 10.4, "optB86b-vdW": 10.5}}}, "the lowest form, in r²SCAN": {"form": "The guest is on a site of Si, 0.17 Å from its centre. Empty site: Si (2.5 Å from the guest).", "guest's nearest atoms' distances, Å": {"Si": [2.46, 2.77, 3.12], "Rh": [2.52, 2.54, 2.54, 2.56, 2.61, 2.74]}, "guest's Bader charge, e": 0.11, "guest's Bader volume, Å³": 12.5, "guest's moment, μB": 0.0, "relaxation volume, Å³": -2.7, "atoms around the guest (x y z from it, Å)": "Si -1.88 1.46 -0.61; Rh -0.94 -1.50 1.79; Rh -0.89 0.15 -2.37; Rh 1.92 0.12 -1.65; Rh -0.98 1.68 1.67; Rh 1.84 -1.52 1.07; Rh 1.83 1.74 1.05; Si 0.04 -2.77 0.03; Si 0.10 3.12 0.07"}, "the highest saddle, in r²SCAN": {"on a hop in which": "an atom of Si moves 1.46 Å", "that atom's nearest atoms' distances, Å": {"Cu": [2.24], "Rh": [2.32, 2.39, 2.39, 2.41]}, "guest's nearest atoms' distances, Å": {"Si": [2.24, 2.83], "Rh": [2.46, 2.53, 2.53, 2.6, 2.61, 2.63]}, "guest's Bader charge, e": 0.02, "guest's Bader volume, Å³": 11.9, "guest's moment, μB": 0.0, "relaxation volume, Å³": -1.5, "atoms around the guest (x y z from it, Å)": "Si -2.13 0.62 -0.27; Rh 1.76 0.09 -1.71; Rh 1.66 -1.60 1.04; Rh -1.14 -1.49 1.70; Rh 1.65 1.74 1.02; Rh -1.11 0.10 -2.36; Rh -1.16 1.65 1.68; Si -0.14 -2.83 -0.02; Si -0.14 3.02 -0.01"}, "path": {"about": "Energies here are r²SCAN's with the quicker settings, over form A, which is the lowest with the final ones. These hops can be repeated without end, and each round advances the guest by 1.55 Å along [0 1 0] on average.", "forms": {"A": {"energy, eV": 0.0, "form": "The guest is on a site of Si, 0.17 Å from its centre. Empty site: Si (2.5 Å from the guest)."}, "B": {"energy, eV": 0.36, "form": "The guest is on a site of Si, 0.14 Å from its centre. Empty or shared sites: Si (2.8 Å from the guest), Si (2.8 Å from the guest). An atom of Si lies off the sites, 2.24 Å from the guest."}}, "hops": [{"from": "A", "to": "B", "in which": "an atom of Si moves 1.46 Å", "top, eV": 0.52}, {"from": "B", "to": "A", "in which": "an atom of Si moves 1.46 Å", "top, eV": 0.52}, {"from": "A", "to": "A", "in which": "the guest moves 2.33 Å", "top, eV": 0.38}]}, "run_times": ["r²SCAN relaxation of the perfect supercell, in our DFT code (96 atoms): 36 s on 16 vCPUs (AMD EPYC).", "r²SCAN single points at the full cutoff, on the fine mesh with a search for lower electronic states, and on the coarse mesh, in our DFT code, 10 runs (95 to 96 atoms): 30 to 81 s each on one H100.", "single points in PBEsol, RPBE, optB86b-vdW, in our DFT code, 4 runs (95 to 96 atoms): 8 to 34 s each on one H100.", "relaxations of a reference crystal or molecule in each functional, in our DFT code, 8 runs (1 to 8 atoms): 6 to 69 s each on 8 vCPUs (AMD EPYC).", "a search for forms and paths with the learned potential PET-OMat-S 1.0, which only proposes structures (95 atoms): 1,095 s on 8 vCPUs (AMD EPYC).", "a stretch of the search for the lowest path, which is many r²SCAN relaxations and elastic bands, in our DFT code (95 atoms): 135 s on one H100.", "a search for single sites' forms with the learned potential PET-OMat-S 1.0, which only proposes structures, 2 runs (95 to 96 atoms): 52 to 235 s each on 4 vCPUs (AMD EPYC, Intel Xeon).", "r²SCAN relaxations of one site, in our DFT code, 2 runs (95 to 96 atoms): 45 to 111 s each on 8 vCPUs (AMD EPYC, AMD EPYC 9755)."]}